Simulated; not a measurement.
{"formula": "Y5Ge4", "space_group": "Cmce", "property": "lattice thermal conductivity", "of": {"temperature_K": 300}, "method": {"name": "the phonons' Boltzmann equation with three-phonon, four-phonon and isotope scattering but none by electrons, and wave-like tunnelling between branches, on forces from r²SCAN", "program": "The DFT code, phono3py 4.13 and FourPhonon 1.3, with our own scripts for the force constants", "known_error": "In our test on six metals, against the lattice's part in published calculations that have the electrons' scattering, three came within 15% and three were about 2 to 4 times too high, and four carbides and nitrides that we checked for their high values were 4 to 9 times too high."}, "notes": ["The conductivity is a mean over directions, for the perfect lattice as it is at 0 K, whether or not that survives to this temperature.", "The force constants were fitted to the forces in 78 randomly displaced supercells, without the long-range forces of Born charges, which need a gap.", "In r²SCAN the crystal has no gap, or one of under 0.1 eV. Heat that electrons carry, which is most of a good metal's, is left out, and so is their scattering of phonons. In our test, InAs, InSb and black phosphorus, whose calculated gaps are under 0.1 eV, came within 13% of their measured conductivities. Cu, TiC and θ-TaN came within 15% of the lattice's part in published calculations that have that scattering, but W was 4 times as high. Al was about 2 to 3.5 times as high as published even without it. TiN, HfN, TaC and NbC, which were checked for their high values, were 4 to 9 times as high as published lattice parts.", "The strongest bonds set the cubic forces' share, which says little of a loosely held atom.", "The carriers' medians are weighted by the heat that each mode carries, and that of the free path needn't be the product of the other two. These medians follow whichever modes still carry the heat, so more scattering can raise them.", "Branches are counted from the lowest at each wavevector.", "The phonons' mesh has 490 wavevectors, and a listed mode's share of the heat is that of all its equivalent wavevectors together. The modes nearest Γ also stand for the longer waves that the mesh misses, so their shares, and those of the lowest frequencies, depend on the mesh.", "Tunnelling between branches is in the conductivity, and is left out of the shares of the heat and of the medians.", "The grains' walls are taken to scatter every phonon. The values by axis within one grain have the bulk crystal's tunnelling.", "An element's sites are numbered in the order in which the structure lists them.", "The heat capacity and the diffusivity too are the vibrations' alone.", "The supercells' electrons are smeared by 0.2 eV, which weakens any anomaly that comes from the Fermi surface.", "Wavevectors q are in the reciprocal axes of the conventional cell."], "caution": "Some of these results are doubtful; see the notes after them.", "structure": {"cell": {"a": 14.752, "b": 7.704, "c": 7.717}, "sites": [["Y", "4a", 0, 0, 0], ["Y", "16g", 0.139, 0.1712, 0.3335], ["Ge", "8d", 0.203, 0, 0], ["Ge", "8f", 0, 0.1269, 0.6278]], "relaxed_in": "r²SCAN", "starting_structure": "a measured one from the Crystallography Open Database"}, "values": {"conductivity_W_per_m_K": 2.3, "conductivity_by_axis_W_per_m_K": {"a": 2.2, "b": 2.2, "c": 2.5}, "isotopically_pure_conductivity_W_per_m_K": 2.3, "conductivity_in_100_nm_grains_W_per_m_K": 1.8, "conductivity_by_axis_within_one_100_nm_grain_W_per_m_K": {"a": 1.7, "b": 1.8, "c": 2.0}, "frequency_below_which_heat_is_carried_in_100_nm_grains_cm-1": {"50%": 60, "90%": 138}, "percent_of_heat_by_the_lowest_three_branches_in_100_nm_grains": 58, "lattice_thermal_diffusivity_mm2_per_s": 1.4, "isochoric_heat_capacity_MJ_per_m3_K": 1.64, "heat_carriers": {"median_free_path_nm": 14, "median_speed_km_per_s": 2.6, "median_lifetime_ps": 6.0, "percent_of_heat_capacity_that_carries_half_the_heat": 1.4}, "frequency_below_which_heat_is_carried_cm-1": {"50%": 52, "90%": 132}, "percent_of_heat_by_frequency_cm-1": {"0 to 40": 39, "40 to 60": 20, "60 to 80": 11, "80 to 100": 8, "100 to 120": 8, "120 to 140": 7, "140 to 160": 5, "over 160": 3}, "percent_of_heat_by_branch": {"1": 18, "2": 25, "3": 24, "4": 3, "5": 1, "6": 1, "7 to 54": 28}, "modes_that_carry_the_most_heat": [{"branch": 3, "at": "q = (1/5, 0, 0)", "equivalent_wavevectors": 2, "frequency_cm-1": 24, "speed_km_per_s": 5.2, "lifetime_ps": 51, "percent_of_heat": 3.4}, {"branch": 3, "at": "q = (1/5, 0, 1/7)", "equivalent_wavevectors": 4, "frequency_cm-1": 39, "speed_km_per_s": 4.9, "lifetime_ps": 17, "percent_of_heat": 2.5}, {"branch": 3, "at": "q = (0, 0, 1/7)", "equivalent_wavevectors": 2, "frequency_cm-1": 31, "speed_km_per_s": 5.0, "lifetime_ps": 23, "percent_of_heat": 2.2}, {"branch": 3, "at": "q = (0, 1/7, 0)", "equivalent_wavevectors": 2, "frequency_cm-1": 31, "speed_km_per_s": 5.0, "lifetime_ps": 23, "percent_of_heat": 2.2}, {"branch": 2, "at": "q = (1/5, 1/7, 1/7)", "equivalent_wavevectors": 8, "frequency_cm-1": 30, "speed_km_per_s": 3.3, "lifetime_ps": 18, "percent_of_heat": 2.1}, {"branch": 2, "at": "q = (1/5, 1/7, 0)", "equivalent_wavevectors": 4, "frequency_cm-1": 22, "speed_km_per_s": 3.8, "lifetime_ps": 21, "percent_of_heat": 1.9}, {"branch": 2, "at": "q = (0, 1/7, 1/7)", "equivalent_wavevectors": 4, "frequency_cm-1": 28, "speed_km_per_s": 3.0, "lifetime_ps": 31, "percent_of_heat": 1.9}, {"branch": 2, "at": "q = (1/5, 0, 1/7)", "equivalent_wavevectors": 4, "frequency_cm-1": 24, "speed_km_per_s": 3.0, "lifetime_ps": 29, "percent_of_heat": 1.7}], "heat_capacity_weighted_anharmonic_linewidth_percent_of_frequency": 1.3, "cubic_forces_at_classical_thermal_displacements_percent_of_harmonic": 17, "four_phonon_percent_of_heat_carrying_phonons_scattering": 8, "tunnelling_percent_of_conductivity": 12}, "ground_state": {"method": "r²SCAN", "program": "dft", "energy_above_hull_meV_per_atom": 10, "magnetic_order": "none"}, "notes_on_the_results": {"notes": ["The conductivity would be 8% higher without four-phonon scattering, and 1% lower in the relaxation-time approximation.", "Our own correction for the longest sound waves, which phono3py's mesh samples poorly, gives 9% of the conductivity.", "Tunnelling isn't calculated again for the mean values without four-phonon scattering, with one isotope of each element and in grains, but is held at 0.27 W/(m K).", "By the fitted force constants, the lowest optical mode at Γ is 69 cm⁻¹, with 67% of its kinetic energy on Y (67% on Y2) and 33% on Ge (33% on Ge1); and the lowest mode of the waves that double the cell, at the zone-boundary point q = (1, 0, 0), is 13 cm⁻¹, moving the atoms mostly along b, with 65% of its kinetic energy on Y (56% on Y2) and 35% on Ge (18% on Ge1 and 18% on Ge2). Under 40 cm⁻¹ the fit can be off by tens of cm⁻¹, and can hide a weak instability.", "In its harmonic spectrum, by frozen waves, a mode at Γ or on the zone's boundary is too soft, beside the calculation's noise, to be sure of its frequency or that it's real.", "The remaining notes are on the crystal's structure and ground state.", "The crystal's relaxation moved far from the starting structure.", "The crystal's relaxation began in space group Pnma with 36 atoms in the primitive cell, and ended within 0.03 Å of the higher symmetry of space group Cmce."]}, "run_times": {"this_property": ["Drawing of randomly displaced supercells: 2 s on 4 vCPUs (AMD EPYC).", "r²SCAN single point, 82 runs: from 29 s (54 atoms, 18 k-points) to 3.7 min (90 atoms, 30 k-points) on 16 vCPUs, summing to 1.8 h.", "phono3py and FourPhonon, phonon Boltzmann transport with three-phonon scattering and randomly sampled four-phonon processes, after a fit of force constants to given forces (18 atoms, 490 three-phonon q-points): 9.1 min on 16 vCPUs (AMD EPYC).", "Together these used 31 vCPU-hours."]}}